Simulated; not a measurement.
{"formula": "Ba2SnO2Se2", "space_group": "I4/mmm", "property": "Bader charges", "method": {"name": "r²SCAN, with Bader's analysis of the density", "program": "our DFT code", "known_error": "In our tests on over 100 crystals, our DFT code's and VASP's mean charges of an element differed by 0.01 e in the median, and by about 0.3 e at most, in perchlorates, where our DFT code's match a calculation with all the electrons."}, "notes": ["A Bader charge is not an oxidation state: in a salt it's usually smaller, and in an alloy it also counts how the atoms share the space.", "Our own script averages the atoms' charges, and gives any maximum of the density on a bond between two like atoms of a non-metal or metalloid to those atoms.", "The values leave out spin–orbit coupling.", "The remaining notes are on the crystal's structure and ground state.", "With spin–orbit coupling a gap in r²SCAN is usually too narrow, so it needn't be nearer the real one than the gap without."], "caution": "The crystal's structure or ground state is in some doubt; see the notes after the results.", "values": {"mean_charges_e": {"Ba": 1.49, "Sn": 1.98, "O": -1.37, "Se": -1.11}, "mean_basin_volumes_Å3": {"Ba": 24.1, "Sn": 13.0, "O": 14.3, "Se": 34.2}}, "structure": {"cell": {"a": 4.44, "c": 16.037}, "sites": [["Ba", "4e", 0, 0, 0.3802], ["Sn", "2a", 0, 0, 0], ["O", "4c", 0, 0.5, 0], ["Se", "4e", 0, 0, 0.164]], "relaxed_in": "r²SCAN", "starting_structure": "a calculated one from the Alexandria database"}, "ground_state": {"method": "r²SCAN", "program": "our DFT code", "energy_above_hull_meV_per_atom": 88, "magnetic_order": "none"}, "notes_on_the_results": {"notes": ["The remaining notes are on the crystal's structure and ground state.", "In r²SCAN, a gap as narrow as this crystal's is often half the real one, or less."]}, "run_times": {"this_property": ["Our DFT code, r²SCAN single point with Bader charges (7 atoms, 243 k-points): 9 s on 4 vCPUs (AMD EPYC)."]}}